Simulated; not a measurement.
{"formula": "C11H9N3", "space_group": "P-1", "property": "Bader charges", "method": {"name": "r²SCAN+rVV10, with Bader's analysis of the density", "program": "our DFT code", "known_error": "In our tests on over 100 crystals, our DFT code's and VASP's mean charges of an element differed by 0.01 e in the median, and by about 0.3 e at most, in perchlorates, where our DFT code's match a calculation with all the electrons."}, "notes": ["Sites are numbered by element in the order of the structure's list, and are given only where an element's atoms differ by 0.05 e or more.", "A Bader charge is not an oxidation state: in a salt it's usually smaller, and in an alloy it also counts how the atoms share the space.", "Our own script averages the atoms' charges, and gives any maximum of the density on a bond between two like atoms of a non-metal or metalloid to those atoms.", "The remaining notes are on the crystal's structure and ground state.", "In a crystal of molecules, the gap in r²SCAN+rVV10 was typically 35 to 45% narrower than by G₀W₀ in our tests."], "values": {"mean_charges_e": {"C": 0.29, "H": 0.07, "N": -1.29}, "charges_of_unlike_sites_e": {"C1": 0.57, "C2": 0.32, "C3": -0.03, "C4": -0.01, "C5": 0.1, "C6": 0.1, "C7": 0.9, "C8": 0.0, "C9": 0.02, "C10": 0.91, "C11": 0.32, "H1": 0.05, "H2": 0.05, "H3": 0.12, "H4": 0.11, "H5": 0.04, "H6": 0.05, "H7": 0.07, "H8": 0.13, "H9": 0.05}, "mean_basin_volumes_Å3": {"C": 9.5, "H": 6.1, "N": 18.9}}, "structure": {"cell": {"a": 7.853, "b": 8.035, "c": 7.862, "alpha": 83.84, "beta": 76.76, "gamma": 64.35}, "sites": [["C", "2i", 0.0264, 0.2164, 0.4452], ["C", "2i", 0.0513, 0.0783, 0.1534], ["C", "2i", 0.0493, 0.3477, 0.6986], ["C", "2i", 0.1357, 0.2527, 0.5451], ["C", "2i", 0.1515, 0.5907, 0.2363], ["C", "2i", 0.1765, 0.7203, 0.4883], ["C", "2i", 0.2395, 0.4977, 0.0752], ["C", "2i", 0.2625, 0.0012, 0.0509], ["C", "2i", 0.2622, 0.6259, 0.3307], ["C", "2i", 0.297, 0.7565, 0.574], ["C", "2i", 0.3199, 0.0475, 0.2092], ["H", "2i", 0.0091, 0.0229, 0.8076], ["H", "2i", 0.0521, 0.8012, 0.9039], ["H", "2i", 0.1357, 0.376, 0.7712], ["H", "2i", 0.2895, 0.2066, 0.4962], ["H", "2i", 0.2847, 0.0803, 0.9335], ["H", "2i", 0.3267, 0.8553, 0.0193], ["H", "2i", 0.382, 0.1477, 0.1864], ["H", "2i", 0.4155, 0.5816, 0.2808], ["H", "2i", 0.4092, 0.9283, 0.2796], ["N", "2i", 0.1154, 0.1256, 0.2952], ["N", "2i", 0.3105, 0.4232, 0.9417], ["N", "2i", 0.4012, 0.7858, 0.6368]], "relaxed_in": "r²SCAN+rVV10", "starting_structure": "a measured one from the Crystallography Open Database"}, "ground_state": {"method": "r²SCAN+rVV10", "program": "our DFT code", "energy_above_hull_meV_per_atom": 281, "magnetic_order": "none"}, "notes_on_the_results": {"notes": ["The remaining notes are on the crystal's structure and ground state.", "Its volume ends 6% smaller than in the measured structure from which it began. The calculation leaves out thermal and zero-point expansion."]}, "run_times": {"this_property": ["Our DFT code, r²SCAN+rVV10 single point with Bader charges (46 atoms, 120 k-points): 26 s on 16 vCPUs (AMD EPYC)."]}}